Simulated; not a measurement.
{"formula": "Co2NiGa3", "space_group": "P-3m1", "property": "electric field gradients and quadrupole couplings", "method": {"name": "r²SCAN", "program": "our DFT code", "known_error": "In our tests on 74 crystals, none a known magnet or with a U, 83 quadrupole couplings lay typically 10% from the measured ones, but small ones can be far off, and in four salts with nearly degenerate d orbitals Fe's Mössbauer splittings were mostly 1.6 to 3 times too large."}, "notes": ["The gradients are for atoms at rest. Vzz is the tensor's principal value of largest size. A coupling is the size of eQVzz/h, for the isotope's tabulated quadrupole moment Q (Stone, IAEA, INDC(NDS)-0833, 2021). A site's number counts its element's sites in the structure's order.", "The gradient at Ni is less sure than the known error says. In our repeats of gradients over 0.3 × 10²¹ V/m² that passed our other checks, our DFT code's and VASP's sizes differed by over a quarter at 17 of 48 sites of Ni and 12 of 44 of Ir, against 4% of all others.", "The gradients are those of the magnetic state, whose order, uneven filling of the orbitals or slight distortion can give a site a gradient or an asymmetry that the structure's symmetry forbids. Where it makes a site's atoms differ, the largest is given. An NQR line leaves out the hyperfine field of that order, which would split it.", "The remaining notes are on the crystal's structure and ground state.", "r²SCAN puts the magnetic metals Cr, Fe and Co too low in energy beside many of their compounds, so one that has been made can seem unstable, most of all where that element is among its competing phases.", "r²SCAN can give a metal moments that are too large, or that the real one lacks, and can choose the wrong order."], "caution": "Some of these results are doubtful; see the notes after them.", "structure": {"cell": {"a": 4.065, "c": 9.974}, "sites": [["Co", "1a", 0, 0, 0], ["Co", "1b", 0, 0, 0.5], ["Co", "2d", "1/3", "2/3", 0.1684], ["Ni", "2d", "1/3", "2/3", 0.6658], ["Ga", "2c", 0, 0, 0.2469], ["Ga", "2d", "1/3", "2/3", 0.416], ["Ga", "2d", "1/3", "2/3", 0.9192]], "relaxed_in": "r²SCAN", "starting_structure": "a calculated one from the Alexandria database"}, "values": {"sites": {"Co1": {"Vzz_1e21_V_per_m2": -1.54, "asymmetry": 0.1, "isotope": "59Co", "quadrupole_coupling_size_MHz": 15.7, "highest_NQR_line_MHz": 3.36}, "Co2": {"Vzz_1e21_V_per_m2": -0.24, "asymmetry": 0.63, "isotope": "59Co", "quadrupole_coupling_size_MHz": 2.44, "highest_NQR_line_MHz": 0.5}, "Co3": {"Vzz_1e21_V_per_m2": -0.71, "asymmetry": 0.07, "isotope": "59Co", "quadrupole_coupling_size_MHz": 7.24, "highest_NQR_line_MHz": 1.55}, "Ni": {"Vzz_1e21_V_per_m2": -1.11, "asymmetry": 0.09, "isotope": "61Ni", "quadrupole_coupling_size_MHz": 4.34, "highest_NQR_line_MHz": 2.17}, "Ga1": {"Vzz_1e21_V_per_m2": -0.57, "asymmetry": 0.36, "Vzz_axis": "towards a neighbouring Co", "isotope": "69Ga", "quadrupole_coupling_size_MHz": 2.37, "highest_NQR_line_MHz": 1.21}, "Ga2": {"Vzz_1e21_V_per_m2": -0.46, "asymmetry": 0.14, "Vzz_axis": "along its bonds to Co and Ni", "isotope": "69Ga", "quadrupole_coupling_size_MHz": 1.89, "highest_NQR_line_MHz": 0.951}, "Ga3": {"Vzz_1e21_V_per_m2": 1.29, "asymmetry": 0.31, "Vzz_axis": "along its bonds to Co and Ni", "isotope": "69Ga", "quadrupole_coupling_size_MHz": 5.34, "highest_NQR_line_MHz": 2.71}}}, "ground_state": {"method": "r²SCAN", "program": "our DFT code", "energy_above_hull_meV_per_atom": 23, "magnetic_order": "antiferromagnetic", "kind_of_order_is_decided_in_this_method": false}, "notes_on_the_results": {"notes": ["By Löwdin's projections, Ga1's p orbital along the axis of Vzz holds 0.83 electrons, and the two across it 0.83 each on average; Ga2's p orbital along the axis of Vzz holds 0.84 electrons, and the two across it 0.83 each on average; Ga3's p orbital along the axis of Vzz holds 0.81 electrons, and the two across it 0.82 each on average. These counts move charge from anions to cations, so they compare only between sites with like neighbours, and to about 0.03 electron. In our tests an imbalance of under 0.2 electron followed the gradient poorly.", "At Co1, Co2, Co3 and Ni, a coarser mesh of k-points may change the gradient by up to a quarter, or by 0.04 × 10²¹ V/m² where it is small.", "The remaining notes are on the crystal's structure and ground state.", "The magnetic order is undecided, since the lowest states are too close to rank with confidence.", "In its magnetic order, a distortion strains the crystal by up to 0.9%, which is averaged out in the structure that is given."]}, "run_times": {"this_property": ["Our DFT code, r²SCAN single point with electric field gradients, 2 runs (24 atoms, spin-polarised): 59 s (288 k-points) and 1.9 min (640 k-points) on 16 vCPUs (AMD EPYC).", "Our DFT code, r²SCAN single point (24 atoms, 288 k-points, spin-polarised): 3.9 min on 16 vCPUs (Intel Xeon).", "Together these used 1.8 vCPU-hours."]}}